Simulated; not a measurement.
{"formula": "RbCaPbF7", "space_group": "Cmcm", "property": "electric field gradients and quadrupole couplings", "method": {"name": "r²SCAN", "program": "dft", "known_error": "In our tests on 74 crystals, 83 quadrupole couplings of various elements lay typically 10% from the measured ones, and within 25% four times in five, though small ones can be far off."}, "notes": ["The gradients are for atoms at rest. Vzz is the tensor's principal value of largest size. A coupling is the size of eQVzz/h, for the isotope's tabulated quadrupole moment Q (Stone, IAEA, INDC(NDS)-0833, 2021). A site's number counts its element's sites in the structure's order.", "Spin–orbit coupling is left out, which can move the gradients at and beside Pb. In our tests it moved some heavy elements' by next to nothing, and Bi's in Bi₂Se₃ by over half.", "We haven't compared a gradient at Pb with measurement, so the known error doesn't cover it.", "The remaining notes are on the crystal's structure and ground state.", "The gap of a halide in r²SCAN is typically 25 to 35% too narrow, by our tests."], "caution": "Some of these results are doubtful; see the notes after them.", "values": {"sites": {"Rb": {"Vzz_1e21_V_per_m2": -4.07, "asymmetry": 0.62, "Vzz_axis": "at 35° to its shortest bond (to F)", "isotope": "87Rb", "quadrupole_coupling_size_MHz": 13.1, "highest_NQR_line_MHz": 6.98}, "Ca": {"Vzz_1e21_V_per_m2": 1.61, "asymmetry": 0.86, "isotope": "43Ca", "quadrupole_coupling_size_MHz": 1.59, "highest_NQR_line_MHz": 0.314}, "Pb": {"Vzz_1e21_V_per_m2": 4.69, "asymmetry": 0.88}, "F1": {"Vzz_1e21_V_per_m2": 13.8, "asymmetry": 0.31}, "F2": {"Vzz_1e21_V_per_m2": 12.7, "asymmetry": 0.05}, "F3": {"Vzz_1e21_V_per_m2": 10.3, "asymmetry": 0.17}, "F4": {"Vzz_1e21_V_per_m2": 11.0, "asymmetry": 0.16}}}, "structure": {"cell": {"a": 6.943, "b": 11.219, "c": 8.642}, "sites": [["Rb", "4a", 0, 0, 0], ["Ca", "4c", 0, 0.3103, 0.25], ["Pb", "4c", 0, 0.6974, 0.25], ["F", "4c", 0, 0.5104, 0.25], ["F", "8f", 0, 0.2919, 0.5093], ["F", "8g", 0.1789, 0.8547, 0.25], ["F", "8g", 0.2015, 0.1441, 0.25]], "relaxed_in": "r²SCAN", "starting_structure": "a guess, made by putting other elements into another crystal's structure, and relaxing or resizing it with learned potentials"}, "ground_state": {"method": "r²SCAN", "program": "dft", "energy_above_hull_meV_per_atom": 0, "magnetic_order": "none"}, "notes_on_the_results": {"notes": ["Where the asymmetry is near 1, Vzz's sign and axis say little."]}, "run_times": {"this_property": ["r²SCAN single point with electric field gradients (20 atoms, 144 k-points): 9 s on 16 vCPUs (Intel Xeon)."]}}